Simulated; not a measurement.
{"formula": "NiPt2Cu", "space_group": "R-3m", "property": "magnetocrystalline anisotropy and orbital moments", "method": {"name": "r²SCAN with spin–orbit coupling, in the projected form, by second variation, summed by tetrahedra", "program": "dft", "known_error": "On 20 ferromagnetic metals in our tests, given their measured structures and orders, it had the measured easy direction for 16 and the anisotropy constant within a factor of two for 10, but another order can reverse its sign. r²SCAN has no unique form for spins that can tilt. On 60 random magnets with small cells, in the DFT code but with smearing, older PAW data and coarser k-meshes, the spin–orbit part in its multicollinear form, which we trust less, differed from the projected form's by a median of 21%, and had the other sign for 6. In the projected form, second variation came within 10% of self-consistent runs for 56 of the 58 of those that had both."}, "notes": ["The anisotropy field is 2K/M, the magnetic hardness is √(K/μ₀M²), and the bound on the energy product is for a coercivity as large as that field.", "With so heavy an element, second variation can be a third off a self-consistent result.", "The anisotropy is for 0 K, and includes the dipolar energy. We haven't tested the orbital moments against measurements.", "The remaining notes are on the crystal's structure and ground state.", "r²SCAN can give a metal moments that are too large, or that the real one lacks, and can choose the wrong order."], "values": {"anisotropy_constant_MJ_per_m3": 1.2, "anisotropy_energy_meV_per_magnetic_atom": 0.4, "easy_axis": "c", "direction_is_clear_of_the_k_point_error": true, "anisotropy_field_T": 11, "magnetic_hardness_parameter": 4.64, "bound_on_the_energy_product_kJ_per_m3": 14, "spin_magnetisation_T": 0.26, "orbital_moments_μB": {"spins along c": {"Ni": 0.045, "Pt": 0.021, "Cu": 0.004}, "spins along a": {"Ni": 0.011, "Pt": 0.047, "Cu": -0.007}}}, "structure": {"cell": {"a": 2.718, "c": 25.35}, "sites": [["Ni", "3a", 0, 0, 0], ["Pt", "6c", 0, 0, 0.2511], ["Cu", "3b", 0, 0, 0.5]], "relaxed_in": "r²SCAN", "starting_structure": "a calculated one from the Alexandria database"}, "ground_state": {"method": "r²SCAN", "program": "dft", "energy_above_hull_meV_per_atom": 25, "magnetic_order": "ferromagnetic"}, "notes_on_the_results": {"notes": ["Spin–orbit coupling is added to the collinear state by second variation. In r²SCAN the spin moments within atomic spheres are Ni 1.03, Pt 0.14 μB.", "The easy axis is c. Spins at right angles to it, along a, cost 0.40 meV per magnetic atom more, so K = 1.20 MJ/m³, to within about 0.32 from the k-points and how they are summed.", "In meV per magnetic atom, the energy along a less that along c is made of +0.51 from spin–orbit coupling in second variation with smearing, −0.10 from removing the smearing and −0.01 from the dipolar fields between the atoms (without a sample's shape). Half the change in each element's spin–orbit energy is Ni +0.39, Pt +0.04, Cu −0.01. That splits what two elements cause together equally between them, and would add up to the first part if second order were exact.", "Orbital moments are means over a site's atoms, projected on orthogonalised (Löwdin) atomic orbitals, in second variation, and positive where parallel to the atom's spin.", "The dipolar part is summed over the spin density of the run without spin–orbit coupling. It leaves out each atom's field on itself, taking an atom to be all the points that lie nearest to it.", "In its projected form, r²SCAN sees the spin density only along the direction that is being tested, so a tilt of the spins away from that direction has no exchange field.", "The finest k-mesh has 21,168 points. The directions' energies are summed on it by tetrahedra, which have no smearing but converge more slowly with the k-mesh. The density, the spin and orbital moments and the elements' shares have a Gaussian smearing of 0.1 eV. The PAW data and the cutoff, of 627 eV, are the defaults of the DFT code."]}, "run_times": {"this_property": ["r²SCAN single point (4 atoms, 784 k-points, spin-polarised): 34 s on 4 vCPUs (Intel Xeon).", "NumPy and SciPy, dipolar sum over the spin density: 3 s on 4 vCPUs (Intel Xeon).", "r²SCAN single point with force-theorem magnetic anisotropy, continued from the converged state, 2 runs (4 atoms, 784 k-points, spin-polarised): 4.0 min (6,272-point k-mesh for the non-self-consistent bands) and 8.0 min (21,168-point k-mesh for the non-self-consistent bands) on 4 vCPUs (Intel Xeon).", "Together these used 51 vCPU-minutes."]}}